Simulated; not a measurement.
{"formula": "C36H22F10", "space_group": "P-1", "property": "relaxed structure and formation energy", "method": {"name": "r²SCAN+rVV10", "program": "dft", "known_error": "On molecular and organic crystals with hydrogen in our tests, none with a Hubbard U, it put 14 formation energies 0.1 eV per atom below their measured enthalpies, and made volumes 5% too small, on average. Its competing phases and elements may have used any of our builds. Put on one zero, their energies agreed within 0.13 meV per atom in nine of ten, but about one magnetic run in fifty ended in another state."}, "notes": ["The hull is built from a list of measured and predicted phases of these elements, in the same method. Most of those were relaxed by a learned potential and then loosely by DFT, which in a few left the potential's cell as it was.", "The formation energy leaves out zero-point energy, which matters with so much hydrogen.", "The cohesive energy is relative to free atoms, and not to free molecules.", "An organic compound can lie far above the hull and still keep, since its bonds change only over high barriers.", "The groups are judged by their atoms' distances, and leave out bonds to metals.", "A label such as C1 counts that element's sites, in the structure's order.", "The formation energy is relative to graphite, H₂ molecules and F₂ molecules.", "Our list of phases has no other structure of this formula, so none was compared."], "caution": "Some of these results are doubtful; see the notes after them.", "values": {"formation_energy_eV_per_atom": -0.258, "energy_above_hull_meV_per_atom": 292, "cohesive_energy_eV_per_atom": 5.23, "band_gap_eV": 1.53, "gap_is_direct": true, "least_direct_gap_eV": 1.53, "density_g_per_cm3": 1.6, "volume_Å3_per_atom": 9.85, "magnetic_order": "none", "covalent_groups_of_non_metals_per_formula_unit": {"C18H16": 1, "C18H6F10": 1}, "dimensions_of_bonding": 0, "is_polar": false, "nearest_neighbours_Å": {"C–H": 1.08, "C–F": 1.33, "C–C": 1.36}, "neighbours": {"C1 and C2": "3 C at 1.40 to 1.45 Å", "C3, C7, C9, C11 and C13": "1 F at 1.33 to 1.34 Å and 2 C at 1.38 to 1.40 Å", "C4, C5, C6, C8, C10, C12, C14, C15, C16, C17 and C18": "1 H at 1.08 to 1.09 Å and 2 C at 1.36 to 1.45 Å (C–C–C 120 to 127°)", "H1, H2, H3, H4, H5, H6, H7, H8, H9, H10 and H11": "1 C at 1.08 to 1.09 Å", "F1, F2, F3, F4 and F5": "1 C at 1.33 to 1.34 Å"}, "lowest_mixture_of_other_formulas": [{"formula": "C", "share_of_atoms": 0.485}, {"formula": "HF", "space_group": "Cmc2_1", "share_of_atoms": 0.294, "formation_energy_eV_per_atom": -1.678, "structure_is_from": "our own calculations"}, {"formula": "CH4", "space_group": "I-43m", "share_of_atoms": 0.221, "formation_energy_eV_per_atom": -0.258, "structure_is_from": "the Materials Project"}], "energy_above_that_mixture_meV_per_atom": 292}, "structure": {"cell": {"a": 5.911, "b": 8.269, "c": 13.903, "alpha": 82.63, "beta": 86.45, "gamma": 84.49}, "sites": [["C", "2i", 0.0045, 0.0106, 0.2777], ["C", "2i", 0.0158, 0.507, 0.2744], ["C", "2i", 0.0221, 0.3759, 0.1263], ["C", "2i", 0.0266, 0.8823, 0.1294], ["C", "2i", 0.1004, 0.0464, 0.3653], ["C", "2i", 0.1147, 0.5467, 0.3598], ["C", "2i", 0.122, 0.4046, 0.2089], ["C", "2i", 0.1234, 0.9109, 0.2131], ["C", "2i", 0.1933, 0.5515, 0.8946], ["C", "2i", 0.1916, 0.0483, 0.8923], ["C", "2i", 0.1995, 0.4189, 0.7511], ["C", "2i", 0.2148, 0.9203, 0.7455], ["C", "2i", 0.3035, 0.4465, 0.8331], ["C", "2i", 0.3119, 0.9496, 0.8293], ["C", "2i", 0.3053, 0.985, 0.3993], ["C", "2i", 0.3118, 0.4787, 0.3989], ["C", "2i", 0.3959, 0.0298, 0.4838], ["C", "2i", 0.3995, 0.532, 0.4813], ["H", "2i", -0.0036, 0.1323, 0.4065], ["H", "2i", 0.0185, 0.6432, 0.3951], ["H", "2i", 0.1211, 0.8053, 0.0804], ["H", "2i", 0.2665, 0.0708, 0.9579], ["H", "2i", 0.293, 0.8558, 0.2284], ["H", "2i", 0.3089, 0.8428, 0.6965], ["H", "2i", 0.2925, 0.1174, 0.5241], ["H", "2i", 0.3015, 0.6306, 0.5147], ["H", "2i", 0.4119, 0.3801, 0.3673], ["H", "2i", 0.4121, 0.8977, 0.3605], ["H", "2i", 0.4814, 0.8953, 0.8457], ["F", "2i", 0.1307, 0.276, 0.0673], ["F", "2i", 0.2929, 0.5836, 0.9722], ["F", "2i", 0.3085, 0.312, 0.6961], ["F", "2i", 0.3303, 0.3305, 0.2238], ["F", "2i", 0.507, 0.3709, 0.8542]], "relaxed_in": "r²SCAN+rVV10", "before_relaxation": {"source": "a measured one from the Crystallography Open Database", "space_group": "P-1", "cell": {"a": 6.062, "b": 8.22, "c": 14.48, "alpha": 85.41, "beta": 89.54, "gamma": 83.89}, "sites": [["C", "2i", 0.0082, 0.008, 0.2788], ["C", "2i", 0.0204, 0.5036, 0.2751], ["C", "2i", 0.028, 0.3753, 0.1289], ["C", "2i", 0.0308, 0.8852, 0.1319], ["C", "2i", 0.1059, 0.0425, 0.3667], ["C", "2i", 0.1208, 0.5438, 0.3612], ["C", "2i", 0.1258, 0.4039, 0.211], ["C", "2i", 0.1258, 0.9128, 0.2149], ["C", "2i", 0.1825, 0.5526, 0.8917], ["C", "2i", 0.1834, 0.0482, 0.8889], ["C", "2i", 0.1915, 0.4247, 0.7494], ["C", "2i", 0.2069, 0.9259, 0.7436], ["C", "2i", 0.2929, 0.4521, 0.8312], ["C", "2i", 0.302, 0.9545, 0.8268], ["C", "2i", 0.3063, 0.9852, 0.3994], ["C", "2i", 0.3118, 0.4779, 0.3991], ["C", "2i", 0.3982, 0.0278, 0.4843], ["C", "2i", 0.4023, 0.5312, 0.4818], ["H", "2i", 0.0168, 0.113, 0.4042], ["H", "2i", 0.0397, 0.6267, 0.3936], ["H", "2i", 0.1127, 0.8204, 0.0892], ["H", "2i", 0.249, 0.0668, 0.946], ["H", "2i", 0.2733, 0.8666, 0.2288], ["H", "2i", 0.2897, 0.8604, 0.7015], ["H", "2i", 0.3086, 0.1003, 0.5206], ["H", "2i", 0.3183, 0.6155, 0.5122], ["H", "2i", 0.3931, 0.3907, 0.3701], ["H", "2i", 0.395, 0.9108, 0.364], ["H", "2i", 0.4498, 0.9093, 0.8411], ["F", "2i", 0.1378, 0.2786, 0.0699], ["F", "2i", 0.2792, 0.5824, 0.9705], ["F", "2i", 0.3034, 0.323, 0.6932], ["F", "2i", 0.3316, 0.3305, 0.2264], ["F", "2i", 0.4954, 0.3784, 0.8514]]}}, "measured": ["Measured at 183 K: a = 6.062 Å, b = 8.220 Å, c = 14.480 Å, α = 85.41°, β = 89.54° and γ = 83.89° (Sonoda et al., The journal of physical chemistry. A, 2007; COD 1505110). The relaxed volume is 6.3% smaller. In the measured cell, the relaxed fractional coordinates put every atom but H within 0.10 Å of its measured place, and every H within 0.23 Å. A measured place of H is often rough, above all where it was found with X-rays, which hardly see H and put it too near the atom that it is bonded to."], "notes_on_the_results": {"notes": ["DFT reaches this structure both by itself and after a learned potential has taken the relaxation's first steps. No distortion of lower symmetry was looked for, except any that an order of spins or orbitals brings, so the crystal may be unstable against one.", "Its volume ends 6% smaller than in the measured structure from which it began. The calculation leaves out thermal and zero-point expansion.", "The strongest bonds, judged by their lengths, form separate C₁₈H₁₆ and C₁₈H₆F₁₀ groups, and the shortest contact between those is H–F at 2.36 Å. Between atoms other than H it is F–F at 2.80 Å.", "No moments survive from a start with parallel spins.", "The band gap is direct, at the zone-boundary point k = (0.5, 0, 0.5). Here k is in the reciprocal axes of the conventional cell.", "In our tests on crystals of molecules, so narrow a gap in r²SCAN+rVV10 was typically 25 to 40% narrower than HSE06's, which may itself be too narrow."]}, "run_times": {"relaxation_and_ground_state": ["The learned potential PET-MAD, first guess at the structure, which DFT may not use (68 atoms): 43 s on 4 vCPUs (AMD EPYC).", "r²SCAN+rVV10 single point, 2 runs (68 atoms, 18 k-points, spin-polarised): 25 to 31 s each on 16 vCPUs (Intel Xeon).", "r²SCAN+rVV10 relaxation, 5 runs (68 atoms): from 21 s (18 k-points, 2 steps) to 56 s (72 k-points, 2 steps) on 16 vCPUs, summing to 3.1 min.", "r²SCAN+rVV10 single point with band energies, 2 runs (68 atoms, 18 k-points): 23 s (bands at 31 k-points) and 37 s (bands at 70 k-points) on 16 vCPUs (Intel Xeon).", "Together these used 84 vCPU-minutes."]}}